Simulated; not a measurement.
{"formula": "CaGe3Cl8", "space_group": "Cm", "property": "spin–orbit splittings at the band edges", "method": {"name": "r²SCAN with spin–orbit coupling", "program": "dft", "known_error": "In our tests on 11 semiconductors with no atom heavier than tellurium, r²SCAN's split-off energies were typically 5% under the measured ones (in Carrier and Wei, arXiv:cond-mat/0403409), while its gaps are usually too narrow, and its spin splittings have had only one test against measurement (Sakano et al., arXiv:1205.3005)."}, "notes": ["The bands, and so the gap, were made self-consistent with spin–orbit coupling, with no atom moved.", "Coordinates of k are in the reciprocal axes of the conventional cell.", "The remaining notes are on the crystal's structure and ground state.", "The gap of a halide in r²SCAN+rVV10 is typically 25 to 35% too narrow, by our tests."], "values": {"r²SCAN_gap_without_the_coupling_eV": 2.47, "r²SCAN_gap_with_the_coupling_eV": 2.45, "valence_top_at": "near k = (0.17, 0.5, 0)", "conduction_bottom_at": "near k = (0.33, 0.5, −0.5)", "valence_spin_splitting_meV": 4, "conduction_spin_splitting_meV": 14, "conduction_spin_splitting_coefficient_α_eV_Å": 0.12}, "structure": {"cell": {"a": 16.191, "b": 5.351, "c": 9.127, "beta": 115.84}, "sites": [["Ca", "2a", 0, 0, 0], ["Ge", "2a", 0.1026, 0, 0.5669], ["Ge", "2a", 0.3138, 0, 0.0145], ["Ge", "2a", 0.4376, 0, 0.6219], ["Cl", "2a", 0.1172, 0, 0.3261], ["Cl", "2a", 0.1547, 0, 0.9457], ["Cl", "2a", 0.2667, 0, 0.7083], ["Cl", "2a", 0.3489, 0, 0.3507], ["Cl", "2a", 0.4984, 0, 1.0152], ["Cl", "2a", 0.5865, 0, 0.5942], ["Cl", "2a", 0.8357, 0, 0.0177], ["Cl", "2a", 0.9233, 0, 0.6619]], "relaxed_in": "r²SCAN+rVV10", "starting_structure": "a calculated one from the Alexandria database"}, "ground_state": {"method": "r²SCAN+rVV10", "program": "dft", "energy_above_hull_meV_per_atom": 100, "magnetic_order": "none"}, "notes_on_the_results": {"notes": ["Without the coupling, neither edge is a threefold level that lies clear of the other bands, so no split-off energy is given.", "Spins at the valence edge: the band's two branches lie 4.4 meV apart. The edge lies 0.144 Å⁻¹ from the zone-boundary point k = (0.5, 0.5, 0), where time reversal makes them meet, and 2.8 meV higher than the band there. Near that point they part by 2αk, with α of 0.10 eV Å roughly along [0 1 0] and next to nothing across it. But the edge lies in a direction in which they part far less, so it has been moved by something else, and no linear coefficient describes it.", "Spins at the conduction edge: the band's two branches lie 14 meV apart. The edge lies 0.072 Å⁻¹ from the zone-boundary point k = (0.5, 0.5, −0.5), where time reversal makes them meet, and 1.5 meV lower than the band there. Near that point they part by 2αk, with a linear coefficient α of 0.12 eV Å roughly along [1 3 0], 0.06 roughly along [1 −3 1], and next to nothing at right angles to both. The spins mix Rashba's pattern with Dresselhaus's. Their component along any one axis makes up at most 80% of their squared length, with each direction of k weighted by its splitting squared. Rashba's pattern makes up 41% of the spins' squared length, with the same weights."]}, "run_times": {"this_property": ["r²SCAN single point, 2 runs (12 atoms): 13 s (36 k-points) and 32 s (108 k-points) on 4 vCPUs (Intel Xeon).", "r²SCAN single point with band energies (12 atoms, 36 k-points, bands at 87 k-points): 24 s on 16 vCPUs (Intel Xeon).", "r²SCAN single point with band energies, 2 runs (12 atoms, 36 k-points): 22 s (bands at 15 k-points) and 37 s (bands at 38 k-points) on 4 vCPUs (Intel Xeon).", "r²SCAN+SOC single point with band energies (12 atoms, 36 k-points, with a search for the band edges over many further k-points): 29 s on 16 vCPUs (AMD EPYC).", "Together these used 21 vCPU-minutes."]}}